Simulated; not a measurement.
{"formula": "TlFeBr3", "space_group": "Pnma", "property": "refractive index and optical absorption", "method": {"name": "r²SCAN+U+rVV10 by independent particles, moved to HSE06's gap, without excitons, local fields, phonons or spin–orbit coupling", "program": "dft", "known_error": "We have no test on magnets, and in our tests on 54 other crystals with direct gaps over 1.2 eV, it missed the refractive index measured below the gap by 3% on average."}, "notes": ["Those differ slightly, which adds to the error of any difference between the runs, and can by itself fail a check.", "In a magnet one shift for all transitions is crude, and those within an ion's own shell, which colour many such crystals, are missing. If p, d or f levels of Tl form a band edge, spin–orbit coupling mixes them, which can brighten a weak or forbidden transition, though not one that parity forbids, and can shrink the spread between polarisations.", "Spin–orbit coupling, which is left out, narrows the band gap by an estimated 0.26 eV, and may move the onsets by as much.", "The onsets share the error of HSE06's gap. In our tests on 44 magnetic insulators of 3d metals, HSE06 missed the measured gap, mostly an edge of absorption, by 0.7 eV on average, and was usually too wide.", "The remaining notes are on the crystal's structure and ground state.", "In our tests on five chlorides and bromides, the gap in r²SCAN with a U was up to 1.5 eV too narrow.", "With spin–orbit coupling a gap in r²SCAN+U+rVV10 is usually too narrow, so it needn't be nearer the real one than the gap without.", "r²SCAN+U+rVV10 can choose the wrong magnetic order, or give one to a crystal that really has none."], "values": {"refractive_index_at_long_wavelengths": 2.14, "electronic_permittivity": 4.6, "refractive_index_at_589_nm": 2.22, "refractive_index_at_589_nm_by_polarisation": {"along a": 2.22, "along b": 2.21, "along c": 2.24}, "birefringence_at_long_wavelengths": 0.028, "birefringence_at_589_nm": 0.032, "abbe_number": 19, "onset_of_direct_absorption_at_1_per_μm_eV": 3.92, "onset_above_band_gap_eV": 0.61, "onset_of_direct_absorption_at_10_per_μm_eV": 4.1, "direct_absorption_at_589_nm_per_μm": 0, "efficiency_of_an_ideal_solar_cell_0.5_μm_thick_by_direct_absorption_percent": 0.2}, "structure": {"cell": {"a": 9.253, "b": 3.98, "c": 14.958}, "sites": [["Tl", "4c", 0.0574, 0.25, 0.1717], ["Fe", "4c", 0.3398, 0.25, 0.9464], ["Br", "4c", 0.2252, 0.25, 0.7929], ["Br", "4c", 0.3256, 0.25, 0.5041], ["Br", "4c", 0.4743, 0.25, 0.1015]], "relaxed_in": "r²SCAN+U+rVV10 (U = 2.5 eV on Fe)", "starting_structure": "a calculated one from the Materials Project"}, "ground_state": {"method": "r²SCAN+U+rVV10", "program": "dft", "energy_above_hull_meV_per_atom": 0, "magnetic_order": "antiferromagnetic"}, "notes_on_the_results": {"notes": ["Every transition is moved up by 0.69 eV, which makes the least direct gap 3.64 eV, as in HSE06. The band gap in HSE06 is 3.31 eV, and without phonons nothing is absorbed between the two.", "The transition across r²SCAN+U+rVV10's least direct gap, at Γ, is forbidden or nearly so: its Kane energy 2|p|²/m is under 0.01 eV. The first transition at that point whose mean Kane energy is 1 eV or more lies 1.01 eV higher.", "Some polarisation reaches 1 per μm at 3.83 eV, and at 3.93 eV all of them do, a spread of 0.09 eV. By axis, it is first reached at 3.93 eV along a, 3.93 eV along b and 3.83 eV along c. In between, the strongest absorption falls back to 1.0 per μm, at 3.92 eV.", "Up to 11 eV, the mean ε₂, smoothed, has peaks of 7.1 at 6.1 eV and 4.2 at 10.0 eV."]}, "run_times": {"this_property": ["HSE06 single point with band energies (20 atoms, 24 k-points, bands at 5 k-points, spin-polarised): 2.2 min on 32 vCPUs (AMD EPYC).", "PBEsol+U single point, 2 runs (20 atoms, 6 k-points, spin-polarised): 14 to 24 s each on 4 vCPUs (AMD EPYC).", "PBEsol+U search for the lowest filling of the orbitals (20 atoms, 6 k-points, spin-polarised, light settings): 52 s on 4 vCPUs (AMD EPYC).", "HSE06 single point with band energies (20 atoms, 24 k-points, bands at 5 k-points, spin-polarised): 13 min on 32 vCPUs (AMD EPYC).", "r²SCAN+U+rVV10 single point with independent-particle optics, 2 runs (20 atoms, 72 k-points, spin-polarised): 2.1 min (1 k-point for the optics, 62 empty bands) and 21 min (118 empty bands) on 16 vCPUs (AMD EPYC).", "Together these used 14 vCPU-hours."]}}